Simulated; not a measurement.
{"formula": "NbNiPt14", "space_group": "P4/mmm", "property": "Bader charges", "method": {"name": "r²SCAN, with Bader's analysis of the density", "program": "our DFT code", "known_error": "In our tests on over 100 crystals, our DFT code's and VASP's mean charges of an element differed by 0.01 e in the median, and by about 0.3 e at most, in perchlorates, where our DFT code's match a calculation with all the electrons."}, "notes": ["Sites are numbered by element in the order of the structure's list, and are given only where an element's atoms differ by 0.05 e or more.", "A Bader charge is not an oxidation state: in a salt it's usually smaller, and in an alloy it also counts how the atoms share the space.", "Our own script averages the atoms' charges, and gives any maximum of the density on a bond between two like atoms of a non-metal or metalloid to those atoms.", "Electrons between the atoms, as in an electride, count as an atom's unless the density has a maximum there.", "The values leave out spin–orbit coupling.", "The remaining notes are on the crystal's structure and ground state.", "r²SCAN can give a metal moments that are too large, or that the real one lacks, and can choose the wrong order."], "values": {"mean_charges_e": {"Nb": 1.76, "Ni": 0.59, "Pt": -0.17}, "charges_of_unlike_sites_e": {"Pt1": -0.02, "Pt2": -0.11, "Pt3": -0.06, "Pt4": -0.27, "Pt5": -0.19}, "mean_basin_volumes_Å3": {"Nb": 11.1, "Ni": 9.9, "Pt": 15.8}}, "structure": {"cell": {"a": 5.547, "c": 7.88}, "sites": [["Nb", "1a", 0, 0, 0], ["Ni", "1c", 0.5, 0.5, 0], ["Pt", "1b", 0, 0, 0.5], ["Pt", "1d", 0.5, 0.5, 0.5], ["Pt", "2e", 0, 0.5, 0.5], ["Pt", "2f", 0, 0.5, 0], ["Pt", "8r", 0.2512, 0.2512, 0.2418]], "relaxed_in": "r²SCAN", "starting_structure": "a calculated one from the Alexandria database"}, "ground_state": {"method": "r²SCAN", "program": "our DFT code", "energy_above_hull_meV_per_atom": 37, "magnetic_order": "antiferromagnetic"}, "run_times": {"this_property": ["Our DFT code, r²SCAN single point with Bader charges (32 atoms, 432 k-points, spin-polarised): 3.1 min on 16 vCPUs (Intel Xeon)."]}}